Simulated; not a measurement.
{"formula": "Rh2Ir2Pt", "space_group": "P-3m1", "property": "optical response and colour of a metal", "method": {"name": "r²SCAN", "program": "dft", "known_error": "In our tests on 21 metals, its reflectance near 633 nm missed the measured one by 4 percentage points in the median, but by 19 to 28 in copper, TiN and AuAl₂, and in an earlier test by 38 in VN."}, "notes": ["The spectrum is that of independent particles, without local fields or spin–orbit coupling. The free electrons' damping isn't calculated, but taken as 0.1 eV. The transitions between bands are smeared by 0.1 eV, and their lifetimes, which would smooth peaks and dips, are left out.", "A reflectance is a flat surface's at normal incidence, and the colour is that of its mirror reflection in daylight. They and ε are means over polarisations. The film is free-standing and has that mean ε, and the sunlight is AM1.5G. The sphere is far smaller than the wavelength, and a value for a range is a mean over photon energy.", "The lowest plasmon is taken as the first energy at which ε₁ rises through zero with an ε₂ under 2, or under 5 if that zero is sharp."], "values": {"unscreened_plasma_energy_of_free_electrons_eV": 7.57, "least_unscreened_plasma_energy_over_polarisations_eV": 6.6, "polarisation_of_plasmon_and_onset": "across c", "lowest_plasmon_eV": null, "interband_onset_eV": null, "reflectance_percent": {"450 nm": 71, "550 nm": 77, "633 nm": 77, "650 nm": 77}, "permittivity_at_633_nm": {"ε1": -26, "ε2": 35}, "interband_ε2": {"0.5 eV": 189, "0.75 eV": 113, "1 eV": 75, "1.25 eV": 50, "1.5 eV": 40, "2 eV": 34, "3 eV": 20, "5 eV": 5.1}, "plasmonic_quality_−ε1/ε2_at_633_nm": 0.73, "colour_CIELAB": {"L*": 90, "a*": 0, "b*": 4, "C*": 4}, "sunlight_absorbed_by_an_opaque_piece_percent": 20, "daylight_through_a_10_nm_film_percent": 11, "width_of_hyperbolic_range_eV": 0.0, "absorption_of_a_small_sphere_in_water_um2_per_um3": {"400 to 700 nm": 7.7, "700 to 1350 nm": 1.8}, "mean_interband_ε2_from_800_to_2500_nm": 85}, "structure": {"cell": {"a": 2.725, "c": 11.086}, "sites": [["Rh", "2d", "1/3", "2/3", 0.2049], ["Ir", "2d", "1/3", "2/3", 0.5997], ["Pt", "1a", 0, 0, 0]], "relaxed_in": "r²SCAN", "starting_structure": "a calculated one from the Alexandria database"}, "ground_state": {"method": "r²SCAN", "program": "dft", "energy_above_hull_meV_per_atom": 52, "magnetic_order": "none"}, "notes_on_the_results": {"notes": ["The free electrons' plasma energy is 7.57 eV (8.0 across c and 6.6 along c). The plasmon is given for light polarised across c, where the crystal conducts best. That polarisation's ε₁ first rises through zero at 8.95 eV, but with an ε₂ of 2.9 that is too damped to count as a plasmon. With such a loss a zero counts only if its width is under a fifth of its energy, and this one's width is 6.18 eV. That polarisation has no plasmon up to 24 eV.", "For light polarised across c, the ε₂ of the transitions between bands is already over 1 at 0.3 eV, the lowest energy that is looked at, so no onset is given.", "At 633 nm, depending on the polarisation, it reflects 75% across c and 80% along c, a contrast of 5 points.", "The absorption of a small sphere of it in water has no strong, clear peak between 0.5 and 5 eV, but rises to 70 μm² per μm³ by 5 eV. The sphere's plasmon needs ε₁ near −3.5 and a small ε₂."]}, "run_times": {"this_property": ["r²SCAN single point with independent-particle optics (5 atoms, 972 k-points, 96 bands, k·p interpolation between the k-points): 81 s on 4 vCPUs (AMD EPYC)."]}}